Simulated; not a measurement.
{"formula": "LaAgNb2O7", "space_group": "I-4m2", "property": "band gap under pressure", "method": {"name": "r²SCAN, from cells of slightly less and more volume with the shape and atoms relaxed, at 0 K", "program": "dft", "known_error": "In our tests of r²SCAN on nine mostly stiff crystals without moments, the gap's dE/d ln V was on average 1.0 eV from the measured one and its dE/dP 7 meV per GPa, though a soft crystal's error per GPa can be many times that."}, "notes": ["The remaining notes are on the crystal's structure and ground state.", "r²SCAN puts Cu's and Ag's filled d levels too high, so such a compound's gap is typically 0.8 to 1.5 eV too narrow, and can close."], "caution": "Some of these results are doubtful; see the notes after them.", "structure": {"cell": {"a": 3.888, "c": 21.438}, "sites": [["Ag", "2a", 0, 0, 0], ["La", "2c", 0, 0.5, 0.25], ["Nb", "4f", 0, 0.5, 0.6441], ["O", "2d", 0, 0.5, 0.75], ["O", "4e", 0, 0, 0.1633], ["O", "4e", 0, 0, 0.3354], ["O", "4f", 0, 0.5, 0.5609]], "relaxed_in": "r²SCAN", "starting_structure": "a calculated one from the Materials Project"}, "values": {"gap_slope_with_pressure_meV_per_GPa": -70.4, "gap_slope_with_log_volume_eV": 7.35, "least_direct_gap_slope_with_log_volume_eV": null, "hydrostatic_bulk_modulus_GPa": 104}, "ground_state": {"method": "r²SCAN", "program": "dft", "energy_above_hull_meV_per_atom": 54, "band_gap_eV": 1.51, "magnetic_order": "none"}, "notes_on_the_results": {"notes": ["With 2% less and more volume (steps of 0.02 in ln V), and the shape and atoms relaxed, the pressure changes by +2.20 and −1.97 GPa, which is a bulk modulus of 104 GPa. Each 1% of volume changes a by 0.17% and c by 0.65%.", "The r²SCAN gap changes by −152 meV when squeezed and by +142 meV when stretched, so dE/d ln V is 7.35 eV and dE/dP is −70.4 meV per GPa.", "The least direct gap changes by −167 meV when squeezed and by +145 meV when stretched. Those make no single slope. The squeezed side alone gives a dE/d ln V of 8.35 eV and the stretched side 7.25, and neither counts as a result."]}, "run_times": {"this_property": ["r²SCAN relaxation in a fixed cell, 5 runs (11 atoms, 256 k-points): from 8 s (1 step) to 14 s (6 steps) on 16 vCPUs (AMD EPYC), summing to 53 s.", "r²SCAN single point with band energies, 3 runs (11 atoms, bands at 30 k-points): from 7 s (72 k-points) to 14 s (64 k-points) on 4 vCPUs (AMD EPYC), summing to 33 s.", "Together these used 16 vCPU-minutes."]}}